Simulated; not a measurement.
{"formula": "Fe2Ir6Zn", "space_group": "P4_2/mnm", "property": "electric field gradients and quadrupole couplings", "method": {"name": "r²SCAN", "program": "dft", "known_error": "These runs use the DFT code's usual PAW data, as the ground state did."}, "notes": ["The gradients are for atoms at rest. Vzz is the tensor's principal value of largest size. A coupling is the size of eQVzz/h, for the isotope's tabulated quadrupole moment Q (Stone, IAEA, INDC(NDS)-0833, 2021). A site's number counts its element's sites in the structure's order.", "Spin–orbit coupling is left out, which can move the gradients at and beside Ir. In our tests it moved some heavy elements' by next to nothing, and Bi's in Bi₂Se₃ by over half.", "The gradients are those of the magnetic state, whose order, uneven filling of the orbitals or slight distortion can give a site a gradient or an asymmetry that the structure's symmetry forbids. Where it makes a site's atoms differ, the largest is given. An NQR line leaves out the hyperfine field of that order, which would split it.", "The remaining notes are on the crystal's structure and ground state.", "r²SCAN puts the magnetic metals Cr, Fe and Co too low in energy beside many of their compounds, so one that has been made can seem unstable, most of all where that element is among its competing phases.", "r²SCAN can give a metal moments that are too large, or that the real one lacks, and can choose the wrong order."], "caution": "Some of these results are doubtful; see the notes after them.", "structure": {"cell": {"a": 8.062, "c": 3.821}, "sites": [["Fe", "4f", 0.3282, 0.3282, 0], ["Ir", "4g", 0.3319, 0.6681, 0], ["Ir", "8i", 0.0033, 0.6651, 0], ["Zn", "2a", 0, 0, 0]], "relaxed_in": "r²SCAN", "starting_structure": "a calculated one from the Alexandria database"}, "values": {"sites": {"Fe": {"Vzz_1e21_V_per_m2": -2.03, "asymmetry": 0.76}, "Ir1": {"Vzz_1e21_V_per_m2": 6.01, "asymmetry": 0.93, "Vzz_axis": "at right angles to c", "isotope": "191Ir", "quadrupole_coupling_size_MHz": 119, "highest_NQR_line_MHz": 67.3}, "Ir2": {"Vzz_1e21_V_per_m2": 5.17, "asymmetry": 0.31, "Vzz_axis": "at right angles to c", "isotope": "191Ir", "quadrupole_coupling_size_MHz": 102, "highest_NQR_line_MHz": 51.8}, "Zn": {"Vzz_1e21_V_per_m2": -2.07, "asymmetry": 0.04, "isotope": "67Zn", "quadrupole_coupling_size_MHz": 6.09, "highest_NQR_line_MHz": 1.83}}}, "ground_state": {"method": "r²SCAN", "program": "dft", "energy_above_hull_meV_per_atom": 95, "magnetic_order": "ferromagnetic", "kind_of_order_is_decided_in_this_method": false}, "notes_on_the_results": {"notes": ["By Löwdin's projections in the DFT code, Ir1's d orbitals hold 8.04 electrons, and dxy + dx²−y² − (dxz + dyz)/2 − dz² is −0.12, with z along the axis of Vzz; Ir2's d orbitals hold 7.98 electrons, and dxy + dx²−y² − (dxz + dyz)/2 − dz² is −0.06, with z along the axis of Vzz. These counts move charge from anions to cations, so they compare only between sites with like neighbours, and to about 0.03 electron. A positive imbalance makes Vzz more positive, but uneven p orbitals, which aren't counted, often outweigh it.", "The gradient at Ir1 and Ir2 is less sure than the known error says.", "At Fe and Zn, a coarser mesh of k-points may change the gradient by up to a quarter, or by 0.04 × 10²¹ V/m² where it is small.", "Where the asymmetry is near 1, Vzz's sign and axis say little.", "The remaining notes are on the crystal's structure and ground state.", "The magnetic order is undecided, since the lowest states are too close to rank with confidence."]}, "run_times": {"this_property": ["r²SCAN single point with electric field gradients (18 atoms, 704 k-points, spin-polarised): 67 s on 16 vCPUs (Intel Xeon).", "r²SCAN single point with electric field gradients on a coarser k-mesh as a check (18 atoms, 350 k-points, spin-polarised): 3.7 min on 4 vCPUs (Intel Xeon).", "r²SCAN single point (18 atoms, 350 k-points, spin-polarised): 63 s on 16 vCPUs (Intel Xeon).", "Together these used 49 vCPU-minutes."]}}